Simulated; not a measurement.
{"material": "amorphous SiO₂/largely crystalline HfO₂ with an oxide layer of 75% Gd and 25% Lu", "family": "dipole layers between amorphous silica and largely crystalline hafnia", "design": {"dopant": "Gd", "codopant": "Lu", "share": 25}, "added_cations_1e14_per_cm2": {"Gd": 5.44, "Lu": 1.81}, "method": "Learned potentials made this structure. NEP89 quenched the two films, and PET-MAD relaxed them, and then, with every mass set to 25 u, melted the middle of the stack at 5000 K, held it at 3200 K for 4.5 ps, cooled it to 1400 K in 9 ps and then to 100 K, and relaxed it. r²SCAN in VASP at 420 eV (PAW, Γ point, dipole correction) then relaxed it for up to 12 steps, towards 0.12 eV/Å. Atoms tagged 0 stayed where the potentials put them, and those tagged 2 moved as one body. A threshold shift is the vacuum step of a blank, which is the same stack with a layer of HfO₂, less this stack's. The learned potential is poor for open 4f shells, so it melted Y in place of Gd, and only the DFT relaxation tells the two apart. There Gd is trivalent, with its 4f electrons held in the core, so their levels are left out of the gap. Our DFT code has no PAW file of Eu, Gd or Yb with 4f in the core, so VASP calculated these cells. The undoped ones are our DFT code's.", "check_against_measurements": "This method missed its check: for six elements, differences between mean shifts were 0.32 V off, where 0.25 was allowed and predicting no change gives 0.44. That supports a large change's direction, and not its size. The other quantities are unchecked. Measured with Gd alone, in other stacks: about −0.35 V from a cap of unknown dose, though +0.11 V without the gate's silicon overlayer (Caraveo-Frescas et al., Applied Physics Letters, 2012). No measured shift was compared for Lu.", "limits": "There is no silicon channel, gate metal or fixed charge, and the layer was put at the interface by hand. The potentials have no explicit long-range electrostatics. PET-MAD's energies favour large dipoles more than r²SCAN's do, so it probably exaggerates differences between layers. The slab's free faces can set its gap. The melt's height is fixed by an assumed volume for each oxide, which the added thickness mostly repeats.", "note": "This is one small glass. Its step scatters from glass to glass by 0.6 to 1.2 V, depending on the layer, so only the mean of many is a prediction. A state's shares are of its weight inside VASP's PAW spheres, and another division would give other shares.", "zero_of_the_shifts": "The blank only adds HfO₂ to HfO₂, which should shift nothing, yet its vacuum step lies 0.26 ± 0.05 V from that of the stack with no layer, for an unknown cause. So the zero of these shifts is unsure by about that much, and those from the blank were mostly more negative than the measured ones.", "threshold_shift_of_all_cells_V": {"mean": -0.464, "standard_error": 0.085, "cells": 128, "mean_from_the_stack_with_no_layer": -0.2}, "r2SCAN": {"vacuum_step_hafnia_less_silica_eV": -1.74, "slab_gap_eV": 3.802, "highest_filled_state_shares": {"O": 0.93, "Si": 0.01, "Hf": 0.0, "Gd": 0.06, "Lu": 0.0}, "lowest_empty_state_shares": {"O": 0.15, "Si": 0.0, "Hf": 0.83, "Gd": 0.03, "Lu": 0.0}, "threshold_shift_V": 0.992, "largest_force_left_eV_per_angstrom": 1.782, "dopants": {"Gd": {"effective_coordination_number": 5.15, "oxygen_bond_angstrom": 2.258, "share_of_its_oxygens_on_Si": 0.45, "share_of_its_oxygens_on_Hf": 0.59}, "Lu": {"effective_coordination_number": 5.18, "oxygen_bond_angstrom": 2.201, "share_of_its_oxygens_on_Si": 0.73, "share_of_its_oxygens_on_Hf": 0.27}}, "Si_O_Si_bridges": 40, "oxygens_on_one_Si": 16, "O_O_bonds": 0}, "structure_from_the_learned_potentials": {"cell_angstrom": [10.5, 10.5, 29.0], "elements": "O Si Si O Si Si O O O O O O O O Si Si O Si O O Si O Si O O O O O O O O O Si Si Si Si O Si O O O O O O O O O Si Si Si O O Si O Si Si Si O O Si O Si O O O O O O O O Si O O O O Hf O Hf Hf O O Hf O O Hf O O O O O O O O O Hf O O O O Hf Hf O Hf Hf Hf O O Hf O Hf O O Hf Hf Hf O Hf O Hf Hf O Hf O O O O O O O O O O O O Hf O O Hf O O Hf Hf O O O Gd O O O O Gd O Lu O O Gd Lu Gd O O O Gd O Gd", "tags": "00111101010010011110101010000111100000111001111110000100010111100000100121211221211121122222111212121221122221222221121211111112212111122221121211111111111111111111", "positions_angstrom": [[3.792, 8.636, 7.642], [7.759, 6.128, 5.909], [9.726, 1.399, 9.546], [7.562, 9.868, 11.991], [0.018, 8.743, 8.975], [4.043, 9.117, 10.949], [2.529, 9.743, 5.713], [4.102, 4.908, 9.814], [0.84, 8.974, 7.516], [9.486, 7.5, 8.739], [9.82, 1.981, 8.044], [0.315, 0.647, 6.024], [1.013, 0.752, 14.858], [5.934, 2.507, 5.618], [5.158, 8.145, 8.383], [7.214, 0.83, 11.293], [8.308, 1.543, 10.328], [3.22, 1.021, 9.076], [6.55, 1.601, 12.527], [5.305, 6.587, 8.001], [10.115, 2.904, 16.551], [7.894, 6.068, 7.52], [4.344, 3.381, 10.463], [7.062, 10.428, 5.573], [5.806, 2.918, 9.935], [6.581, 5.103, 5.46], [7.075, 1.338, 7.77], [5.059, 8.904, 5.335], [7.426, 7.683, 5.5], [5.184, 8.479, 9.939], [4.507, 9.841, 12.352], [6.16, 0.4, 10.131], [10.34, 4.172, 10.724], [0.003, 4.905, 6.048], [1.467, 10.311, 6.797], [2.9, 5.617, 5.842], [6.392, 8.9, 7.64], [5.436, 4.038, 5.926], [2.216, 4.664, 13.507], [8.034, 9.713, 14.488], [0.079, 2.503, 10.431], [0.161, 3.307, 5.894], [8.515, 2.015, 5.722], [10.097, 4.168, 12.35], [3.965, 2.257, 17.246], [3.141, 2.371, 10.041], [2.584, 2.085, 13.193], [0.634, 8.348, 11.96], [6.049, 1.545, 9.008], [7.073, 1.446, 6.152], [10.377, 5.223, 7.646], [4.625, 1.343, 8.35], [3.629, 8.592, 6.006], [9.106, 4.926, 9.839], [6.535, 8.962, 6.001], [9.963, 1.967, 6.424], [4.356, 5.309, 8.265], [10.24, 3.547, 15.063], [9.2, 5.596, 5.326], [3.34, 3.488, 13.442], [3.218, 10.229, 10.043], [8.841, 9.85, 13.065], [10.028, 10.281, 9.421], [1.372, 5.433, 5.374], [4.016, 4.548, 5.255], [2.956, 5.472, 7.467], [5.168, 4.098, 7.541], [2.117, 0.875, 7.871], [1.417, 9.663, 12.365], [3.246, 7.139, 5.434], [9.157, 5.873, 8.499], [0.739, 8.206, 10.332], [4.375, 7.418, 23.745], [3.717, 0.949, 19.571], [0.877, 10.232, 23.7], [5.902, 4.949, 19.6], [0.757, 1.007, 19.24], [0.877, 3.612, 22.21], [4.377, 8.864, 22.223], [5.962, 4.419, 17.552], [6.129, 5.027, 21.729], [4.481, 0.257, 16.941], [0.021, 6.166, 18.965], [4.159, 8.878, 17.848], [4.376, 3.611, 22.213], [2.188, 7.408, 18.36], [1.504, 6.357, 16.023], [6.129, 10.277, 21.739], [0.876, 4.978, 23.686], [7.874, 10.232, 23.7], [7.879, 4.979, 23.686], [2.627, 5.026, 21.73], [6.82, 8.407, 17.061], [2.77, 4.393, 18.125], [9.613, 10.345, 19.641], [7.874, 2.174, 23.741], [1.106, 2.441, 17.05], [7.874, 7.419, 23.744], [1.042, 6.954, 12.698], [6.126, 6.274, 23.315], [4.215, 4.227, 16.636], [4.375, 2.172, 23.744], [0.877, 8.866, 22.226], [0.665, 0.24, 16.689], [9.673, 4.477, 19.497], [2.627, 2.497, 21.928], [9.627, 7.751, 21.934], [7.876, 8.865, 22.224], [9.625, 10.278, 21.744], [2.381, 5.736, 19.529], [6.126, 7.751, 21.933], [2.626, 10.278, 21.741], [9.626, 6.272, 23.316], [9.625, 1.03, 23.325], [2.626, 6.274, 23.315], [3.256, 7.798, 11.352], [3.146, 7.771, 16.467], [0.876, 2.174, 23.74], [6.159, 8.493, 19.023], [6.126, 1.026, 23.322], [9.235, 6.585, 16.099], [0.171, 7.375, 17.25], [9.521, 0.774, 12.877], [4.283, 3.595, 14.738], [6.054, 0.038, 18.243], [7.759, 3.94, 20.075], [5.947, 0.712, 15.65], [9.626, 2.499, 21.93], [4.38, 10.23, 23.697], [4.514, 6.283, 16.223], [4.378, 4.978, 23.686], [4.466, 8.885, 20.203], [9.418, 3.884, 17.629], [8.207, 1.143, 19.336], [2.366, 2.26, 18.704], [9.627, 5.026, 21.728], [6.125, 2.498, 21.929], [7.875, 3.613, 22.211], [2.627, 7.752, 21.933], [4.282, 6.122, 19.694], [2.728, 9.656, 19.483], [2.626, 1.029, 23.323], [3.864, 9.442, 15.353], [0.876, 7.418, 23.744], [1.262, 8.82, 16.217], [2.597, 5.837, 11.556], [9.727, 9.423, 17.704], [9.372, 1.44, 16.488], [7.825, 9.021, 20.044], [4.159, 3.857, 12.023], [7.754, 10.408, 16.679], [9.63, 8.525, 12.612], [6.079, 10.45, 13.692], [6.925, 6.579, 18.866], [1.014, 3.787, 19.998], [7.066, 6.358, 16.717], [0.308, 2.287, 13.316], [6.042, 1.426, 19.901], [4.702, 3.379, 20.075], [1.193, 4.915, 10.346], [2.446, 0.23, 17.614], [2.691, 10.423, 13.719], [0.889, 9.026, 20.14], [0.307, 5.622, 14.305]]}, "structure_after_r2SCAN": {"cell_angstrom": [10.5, 10.5, 29.0], "elements": "O Si Si O Si Si O O O O O O O O Si Si O Si O O Si O Si O O O O O O O O O Si Si Si Si O Si O O O O O O O O O Si Si Si O O Si O Si Si Si O O Si O Si O O O O O O O O Si O O O O Hf O Hf Hf O O Hf O O Hf O O O O O O O O O Hf O O O O Hf Hf O Hf Hf Hf O O Hf O Hf O O Hf Hf Hf O Hf O Hf Hf O Hf O O O O O O O O O O O O Hf O O Hf O O Hf Hf O O O Gd O O O O Gd O Lu O O Gd Lu Gd O O O Gd O Gd", "tags": "00111101010010011110101010000111100000111001111110000100010111100000100121211221211121122222111212121221122221222221121211111112212111122221121211111111111111111111", "positions_angstrom": [[3.792, 8.636, 7.642], [7.759, 6.128, 5.909], [9.669, 1.388, 9.55], [7.6, 9.792, 11.912], [-0.004, 8.753, 8.934], [4.135, 9.114, 10.909], [2.529, 9.743, 5.713], [4.117, 4.851, 9.789], [0.84, 8.974, 7.516], [9.47, 7.496, 8.754], [9.82, 1.981, 8.044], [0.315, 0.647, 6.024], [1.041, 0.715, 14.721], [5.934, 2.507, 5.618], [5.158, 8.145, 8.383], [7.151, 0.767, 11.305], [8.248, 1.517, 10.342], [3.227, 0.995, 9.07], [6.446, 1.399, 12.6], [5.305, 6.587, 8.001], [10.394, 2.853, 16.459], [7.894, 6.068, 7.52], [4.384, 3.334, 10.447], [7.062, 10.428, 5.573], [5.847, 2.891, 9.922], [6.581, 5.103, 5.46], [7.075, 1.338, 7.77], [5.059, 8.904, 5.335], [7.426, 7.683, 5.5], [5.285, 8.405, 9.953], [4.567, 9.926, 12.256], [6.135, 0.349, 10.106], [10.321, 4.159, 10.724], [0.003, 4.905, 6.048], [1.467, 10.311, 6.797], [2.9, 5.617, 5.842], [6.392, 8.9, 7.64], [5.436, 4.038, 5.926], [2.288, 4.701, 13.382], [8.205, 9.584, 14.399], [0.032, 2.48, 10.452], [0.161, 3.307, 5.894], [8.515, 2.015, 5.722], [10.091, 4.172, 12.343], [4.33, 2.229, 17.162], [3.176, 2.308, 10.087], [2.582, 2.097, 13.165], [0.676, 8.341, 11.797], [6.056, 1.515, 9.008], [7.073, 1.446, 6.152], [10.377, 5.223, 7.646], [4.625, 1.343, 8.35], [3.629, 8.592, 6.006], [9.095, 4.912, 9.832], [6.535, 8.962, 6.001], [9.963, 1.967, 6.424], [4.356, 5.309, 8.265], [10.574, 3.605, 15.04], [9.2, 5.596, 5.326], [3.368, 3.482, 13.358], [3.264, 10.143, 9.955], [8.911, 9.771, 12.931], [9.998, 10.275, 9.433], [1.372, 5.433, 5.374], [4.016, 4.548, 5.255], [2.956, 5.472, 7.467], [5.168, 4.098, 7.541], [2.117, 0.875, 7.871], [1.42, 9.661, 12.246], [3.246, 7.139, 5.434], [9.157, 5.873, 8.499], [0.895, 8.187, 10.176], [4.651, 7.327, 23.563], [4.008, 0.88, 19.416], [1.154, 10.141, 23.518], [6.195, 4.899, 19.43], [1.063, 0.877, 19.031], [1.153, 3.521, 22.028], [4.654, 8.773, 22.041], [6.258, 4.335, 17.412], [6.405, 4.936, 21.546], [4.765, 0.224, 16.761], [0.354, 6.055, 18.791], [4.404, 8.84, 17.626], [4.652, 3.52, 22.03], [2.518, 7.298, 18.131], [1.819, 6.35, 15.815], [6.405, 10.186, 21.556], [1.152, 4.886, 23.503], [8.151, 10.14, 23.517], [8.155, 4.887, 23.503], [2.903, 4.935, 21.547], [7.175, 8.314, 16.939], [3.053, 4.34, 17.973], [9.919, 10.23, 19.459], [8.15, 2.083, 23.559], [1.403, 2.405, 16.936], [8.15, 7.327, 23.562], [1.139, 6.953, 12.507], [6.402, 6.182, 23.133], [4.476, 4.217, 16.524], [4.651, 2.081, 23.561], [1.153, 8.774, 22.043], [0.932, 0.203, 16.576], [9.968, 4.397, 19.366], [2.904, 2.406, 21.746], [9.903, 7.66, 21.751], [8.153, 8.774, 22.042], [9.902, 10.186, 21.561], [2.67, 5.68, 19.359], [6.402, 7.66, 21.75], [2.902, 10.187, 21.559], [9.902, 6.181, 23.133], [9.901, 0.939, 23.142], [2.902, 6.182, 23.133], [3.394, 7.812, 11.457], [3.473, 7.74, 16.23], [1.153, 2.083, 23.558], [6.417, 8.392, 18.852], [6.402, 0.935, 23.14], [9.617, 6.483, 15.988], [0.54, 7.326, 17.121], [9.59, 0.699, 12.753], [4.293, 3.576, 14.661], [6.278, -0.086, 18.089], [8.025, 3.843, 19.91], [6.27, 0.786, 15.536], [9.902, 2.408, 21.748], [4.657, 10.139, 23.515], [4.832, 6.238, 16.099], [4.654, 4.886, 23.503], [4.729, 8.799, 20.008], [9.635, 3.805, 17.525], [8.531, 1.007, 19.017], [2.684, 2.187, 18.544], [9.904, 4.935, 21.546], [6.401, 2.407, 21.747], [8.152, 3.522, 22.029], [2.903, 7.661, 21.751], [4.576, 6.068, 19.515], [3.036, 9.602, 19.274], [2.903, 0.937, 23.141], [4.277, 9.446, 15.099], [1.153, 7.327, 23.562], [1.625, 8.815, 16.026], [2.668, 5.83, 11.38], [10.074, 9.319, 17.539], [9.662, 1.4, 16.387], [8.12, 8.917, 19.878], [4.237, 3.829, 11.99], [8.027, 10.413, 16.62], [9.658, 8.444, 12.399], [6.168, 10.143, 13.725], [7.176, 6.489, 18.698], [1.289, 3.675, 19.828], [7.437, 6.265, 16.528], [0.318, 2.282, 13.231], [6.372, 1.347, 19.7], [4.996, 3.315, 19.906], [1.187, 4.858, 10.302], [2.77, 0.241, 17.39], [2.727, 10.4, 13.604], [1.191, 8.914, 19.947], [0.342, 5.736, 14.102]]}, "run_times": ["melt and quench of 2 cells with the learned potential PET-MAD, 64 runs (164 atoms): 1,991 to 5,593 s each on 4 vCPUs (AMD EPYC, Intel Xeon).", "r²SCAN relaxation in VASP, 128 runs (164 atoms): 2,190 to 6,919 s each on 16 vCPUs (AMD EPYC, Intel Xeon).", "a step, with no result as it stopped with an error, 8 runs: 3,705 to 4,633 s each on 16 vCPUs (AMD EPYC, Intel Xeon)."]}